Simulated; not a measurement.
{"series": "Ions by the loss of SiH3 from M(SiH3)Cl2, in the gas", "what_changes": "the central atom, M", "about": "These values are gathered from the members' own records, and the series may have further members that aren't given here. A pair of members is compared in the methods that have both. The methods disagree on it if two put it in opposite orders, each by more than any stated margin, and it's otherwise too close to tell if one is within that margin. Signs are counted likewise. A percentage is null where the mean size is within the margin. Agreement between methods doesn't show that they're right.", "quantities": [{"quantity": "the threshold at 0 K of dissociative attachment, with the electron on what is lost, in eV", "methods_and_checks": ["A threshold is the least energy that an electron has to bring for the parts at rest, with no barrier or resonance calculated, and a negative one means that the step gives out energy. Single points in PySCF, in a triple-zeta basis with diffuse functions (quadruple zeta for CCSD(T)), on ωB97X-D3(BJ) structures, with a shared spin–orbit shift and, unless the value is vertical, zero-point energy. A member may never have been made. Each ion has the lowest form that any start reached. Other isomers weren't searched for, and may lie lower. Thresholds of attachment aren't checked against measurements."], "members": [{"member": "e⁻ + Sc(SiH3)Cl2 → ScCl2 + SiH3⁻", "note": "ωB97M-V is 0.40 eV from CCSD(T) for this value, so the main value is unsure.", "ωB97M-V": 0.91, "PBE0-D3(BJ)": 1.11, "r²SCAN-D4": 1.05, "B2GP-PLYP-D3(BJ)": 1.28, "CCSD(T)": 1.31}, {"member": "e⁻ + Y(SiH3)Cl2 → YCl2 + SiH3⁻", "ωB97M-V": 1.07, "PBE0-D3(BJ)": 1.08, "r²SCAN-D4": 1.03, "B2GP-PLYP-D3(BJ)": 1.14, "CCSD(T)": 1.1}, {"member": "e⁻ + La(SiH3)Cl2 → LaCl2 + SiH3⁻", "ωB97M-V": 1.0, "PBE0-D3(BJ)": 1.0, "r²SCAN-D4": 0.92, "B2GP-PLYP-D3(BJ)": 1.07, "CCSD(T)": 0.99}, {"member": "e⁻ + B(SiH3)Cl2 → BCl2 + SiH3⁻", "ωB97M-V": 2.3, "PBE0-D3(BJ)": 2.22, "r²SCAN-D4": 2.08, "B2GP-PLYP-D3(BJ)": 2.37, "CCSD(T)": 2.29}, {"member": "e⁻ + Al(SiH3)Cl2 → AlCl2 + SiH3⁻", "ωB97M-V": 1.62, "PBE0-D3(BJ)": 1.6, "r²SCAN-D4": 1.51, "B2GP-PLYP-D3(BJ)": 1.73, "CCSD(T)": 1.66}, {"member": "e⁻ + Si(SiH3)Cl2 → SiCl2 + SiH3⁻", "ωB97M-V": -0.04, "PBE0-D3(BJ)": 0.38, "r²SCAN-D4": 0.41, "B2GP-PLYP-D3(BJ)": 0.34, "CCSD(T)": 0.12}], "agreement": {"margin": 0.05, "all methods": {"on_each_member's_sign": {"agree": 5, "disagree": 0, "too_close_to_tell": 1}, "on_each_pair's_order": {"agree": 13, "disagree": 2}}, "PBE0-D3(BJ) against ωB97M-V": {"on_each_member's_sign": {"agree": 5, "disagree": 0, "too_close_to_tell": 1}, "on_each_pair's_order": {"agree": 13, "disagree": 1, "too_close_to_tell": 1}, "mean_difference": 0.0883, "mean_absolute_difference_as_percent_of_the_mean_size": 10.5, "mean_absolute_difference_in_changes_between_members_as_percent_of_their_mean_size": 22.8}, "r²SCAN-D4 against ωB97M-V": {"on_each_member's_sign": {"agree": 5, "disagree": 0, "too_close_to_tell": 1}, "on_each_pair's_order": {"agree": 13, "disagree": 1, "too_close_to_tell": 1}, "mean_difference": 0.0233, "mean_absolute_difference_as_percent_of_the_mean_size": 15.0, "mean_absolute_difference_in_changes_between_members_as_percent_of_their_mean_size": 29.8}, "B2GP-PLYP-D3(BJ) against ωB97M-V": {"on_each_member's_sign": {"agree": 5, "disagree": 0, "too_close_to_tell": 1}, "on_each_pair's_order": {"agree": 13, "disagree": 2}, "mean_difference": 0.178, "mean_absolute_difference_as_percent_of_the_mean_size": 15.4, "mean_absolute_difference_in_changes_between_members_as_percent_of_their_mean_size": 17.9}, "CCSD(T) against ωB97M-V": {"on_each_member's_sign": {"agree": 5, "disagree": 0, "too_close_to_tell": 1}, "on_each_pair's_order": {"agree": 13, "disagree": 2}, "mean_difference": 0.102, "mean_absolute_difference_as_percent_of_the_mean_size": 9.4, "mean_absolute_difference_in_changes_between_members_as_percent_of_their_mean_size": 18.5}}}, {"quantity": "the threshold at 0 K of dissociative ionisation, in eV", "methods_and_checks": ["A threshold is the least energy that an electron has to bring for the parts at rest, with no barrier or resonance calculated, and a negative one means that the step gives out energy. Single points in PySCF, in a triple-zeta basis with diffuse functions (quadruple zeta for CCSD(T)), on ωB97X-D3(BJ) structures, with a shared spin–orbit shift and, unless the value is vertical, zero-point energy. A member may never have been made. Each ion has the lowest form that any start reached. Other isomers weren't searched for, and may lie lower. The check that follows covers only the members that are marked as within it. On 16 measured thresholds of dissociative ionisation (of halomethanes, three hydrides and three carbonyls), ωB97M-V is off by a mean of 0.25 eV (2.1%), which passes the limit of 3% that was set beforehand, as do its trends."], "members": [{"member": "e⁻ + Sc(SiH3)Cl2 → ScCl2⁺ + SiH3 + 2 e⁻", "ωB97M-V": 9.52, "PBE0-D3(BJ)": 9.44, "r²SCAN-D4": 9.25, "B2GP-PLYP-D3(BJ)": 9.54, "CCSD(T)": 9.6}, {"member": "e⁻ + Y(SiH3)Cl2 → YCl2⁺ + SiH3 + 2 e⁻", "ωB97M-V": 9.07, "PBE0-D3(BJ)": 8.97, "r²SCAN-D4": 8.82, "B2GP-PLYP-D3(BJ)": 9.01, "CCSD(T)": 9.11}, {"member": "e⁻ + La(SiH3)Cl2 → LaCl2⁺ + SiH3 + 2 e⁻", "ωB97M-V": 8.31, "PBE0-D3(BJ)": 8.26, "r²SCAN-D4": 8.12, "B2GP-PLYP-D3(BJ)": 8.27, "CCSD(T)": 8.3}, {"member": "e⁻ + B(SiH3)Cl2 → BCl2⁺ + SiH3 + 2 e⁻", "ωB97M-V": 10.95, "PBE0-D3(BJ)": 10.98, "r²SCAN-D4": 10.83, "B2GP-PLYP-D3(BJ)": 10.92, "CCSD(T)": 11.01}, {"member": "e⁻ + Al(SiH3)Cl2 → AlCl2⁺ + SiH3 + 2 e⁻", "ωB97M-V": 10.8, "PBE0-D3(BJ)": 10.85, "r²SCAN-D4": 10.74, "B2GP-PLYP-D3(BJ)": 10.79, "CCSD(T)": 10.86}, {"member": "e⁻ + Si(SiH3)Cl2 → SiCl2⁺ + SiH3 + 2 e⁻", "ωB97M-V": 11.03, "PBE0-D3(BJ)": 11.15, "r²SCAN-D4": 11.01, "B2GP-PLYP-D3(BJ)": 11.08, "CCSD(T)": 11.12}], "agreement": {"margin": 0.05, "all methods": {"on_each_member's_sign": {"agree": 6, "disagree": 0}, "on_each_pair's_order": {"agree": 15, "disagree": 0}}, "PBE0-D3(BJ) against ωB97M-V": {"on_each_member's_sign": {"agree": 6, "disagree": 0}, "on_each_pair's_order": {"agree": 15, "disagree": 0}, "mean_difference": -0.005, "mean_absolute_difference_as_percent_of_the_mean_size": 0.7, "mean_absolute_difference_in_changes_between_members_as_percent_of_their_mean_size": 7.7}, "r²SCAN-D4 against ωB97M-V": {"on_each_member's_sign": {"agree": 6, "disagree": 0}, "on_each_pair's_order": {"agree": 15, "disagree": 0}, "mean_difference": -0.152, "mean_absolute_difference_as_percent_of_the_mean_size": 1.5, "mean_absolute_difference_in_changes_between_members_as_percent_of_their_mean_size": 9.2}, "B2GP-PLYP-D3(BJ) against ωB97M-V": {"on_each_member's_sign": {"agree": 6, "disagree": 0}, "on_each_pair's_order": {"agree": 15, "disagree": 0}, "mean_difference": -0.0117, "mean_absolute_difference_as_percent_of_the_mean_size": 0.4, "mean_absolute_difference_in_changes_between_members_as_percent_of_their_mean_size": 3.7}, "CCSD(T) against ωB97M-V": {"on_each_member's_sign": {"agree": 6, "disagree": 0}, "on_each_pair's_order": {"agree": 15, "disagree": 0}, "mean_difference": 0.0533, "mean_absolute_difference_as_percent_of_the_mean_size": 0.6, "mean_absolute_difference_in_changes_between_members_as_percent_of_their_mean_size": 3.0}}}, {"quantity": "the threshold at 0 K of dissociative attachment, with the electron on what remains, in eV", "methods_and_checks": ["A threshold is the least energy that an electron has to bring for the parts at rest, with no barrier or resonance calculated, and a negative one means that the step gives out energy. Single points in PySCF, in a triple-zeta basis with diffuse functions (quadruple zeta for CCSD(T)), on ωB97X-D3(BJ) structures, with a shared spin–orbit shift and, unless the value is vertical, zero-point energy. A member may never have been made. Each ion has the lowest form that any start reached. Other isomers weren't searched for, and may lie lower. Thresholds of attachment aren't checked against measurements."], "members": [{"member": "e⁻ + Sc(SiH3)Cl2 → ScCl2⁻ + SiH3", "note": "In the reference determinant of CCSD(T), ScCl2⁻ is a mixture of spins (⟨S²⟩ is 0.34, against 0.00 for a pure singlet), which makes CCSD(T) less sure.", "ωB97M-V": 0.79, "PBE0-D3(BJ)": 0.93, "r²SCAN-D4": 0.88, "B2GP-PLYP-D3(BJ)": 0.9, "CCSD(T)": 0.92}, {"member": "e⁻ + Y(SiH3)Cl2 → YCl2⁻ + SiH3", "ωB97M-V": 0.92, "PBE0-D3(BJ)": 1.03, "r²SCAN-D4": 1.11, "B2GP-PLYP-D3(BJ)": 0.86, "CCSD(T)": 0.83}, {"member": "e⁻ + La(SiH3)Cl2 → LaCl2⁻ + SiH3", "ωB97M-V": 1.17, "PBE0-D3(BJ)": 1.2, "r²SCAN-D4": 1.0, "B2GP-PLYP-D3(BJ)": 1.05, "CCSD(T)": 0.91}, {"member": "e⁻ + B(SiH3)Cl2 → BCl2⁻ + SiH3", "ωB97M-V": 2.32, "PBE0-D3(BJ)": 2.37, "r²SCAN-D4": 2.26, "B2GP-PLYP-D3(BJ)": 2.39, "CCSD(T)": 2.23}, {"member": "e⁻ + Al(SiH3)Cl2 → AlCl2⁻ + SiH3", "ωB97M-V": 0.64, "PBE0-D3(BJ)": 0.69, "r²SCAN-D4": 0.69, "B2GP-PLYP-D3(BJ)": 0.73, "CCSD(T)": 0.69}, {"member": "e⁻ + Si(SiH3)Cl2 → SiCl2⁻ + SiH3", "ωB97M-V": 0.33, "PBE0-D3(BJ)": 0.4, "r²SCAN-D4": 0.34, "B2GP-PLYP-D3(BJ)": 0.41, "CCSD(T)": 0.33}], "agreement": {"margin": 0.05, "all methods": {"on_each_member's_sign": {"agree": 6, "disagree": 0}, "on_each_pair's_order": {"agree": 12, "disagree": 2, "too_close_to_tell": 1}}, "PBE0-D3(BJ) against ωB97M-V": {"on_each_member's_sign": {"agree": 6, "disagree": 0}, "on_each_pair's_order": {"agree": 15, "disagree": 0}, "mean_difference": 0.075, "mean_absolute_difference_as_percent_of_the_mean_size": 7.3, "mean_absolute_difference_in_changes_between_members_as_percent_of_their_mean_size": 6.4}, "r²SCAN-D4 against ωB97M-V": {"on_each_member's_sign": {"agree": 6, "disagree": 0}, "on_each_pair's_order": {"agree": 14, "disagree": 1}, "mean_difference": 0.0183, "mean_absolute_difference_as_percent_of_the_mean_size": 9.2, "mean_absolute_difference_in_changes_between_members_as_percent_of_their_mean_size": 19.6}, "B2GP-PLYP-D3(BJ) against ωB97M-V": {"on_each_member's_sign": {"agree": 6, "disagree": 0}, "on_each_pair's_order": {"agree": 14, "disagree": 0, "too_close_to_tell": 1}, "mean_difference": 0.0283, "mean_absolute_difference_as_percent_of_the_mean_size": 8.6, "mean_absolute_difference_in_changes_between_members_as_percent_of_their_mean_size": 13.8}, "CCSD(T) against ωB97M-V": {"on_each_member's_sign": {"agree": 6, "disagree": 0}, "on_each_pair's_order": {"agree": 13, "disagree": 1, "too_close_to_tell": 1}, "mean_difference": -0.0433, "mean_absolute_difference_as_percent_of_the_mean_size": 10.0, "mean_absolute_difference_in_changes_between_members_as_percent_of_their_mean_size": 21.1}}}]}